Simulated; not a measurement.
{"material": "Two layers of PtS₂, antiparallel, under a vertical pressure of 8 GPa", "series": ["Two layers of PtS₂, antiparallel: the vertical pressure changes"], "method": "Plane-wave PAW DFT in VASP, with static nuclei and a dipole correction, for a free-standing stack. It's relaxed in r²SCAN+rVV10 at 400 eV and 12×12 k-points, and again in each of rev-vdW-DF2, optB86b-vdW and LDA, on that method's own lattice. The lattice is the lone layer's. HSE06-D3(BJ) gives single points on the r²SCAN+rVV10 structures, at 350 eV and 9×9 k-points. Levels are generalised Kohn–Sham ones, on the mesh and the lines of symmetry, or for HSE06 on its mesh and at the main method's edges and valleys. Spin–orbit coupling is left out unless it's named, and starts with spin were tried in r²SCAN+rVV10. Each layer's type of structure is assumed, and it may never have been made in that form. The whole upper layer is shifted along the cell's long diagonal, and at each shift only its mean place in the plane is held. Each stacking keeps its symmetry, which in the hollows is threefold. Barriers and stresses are read from a Fourier series through those energies and slopes. The pressure is a constant force on the outermost atoms, whose work the energies include. Real bilayers switch by moving their walls, so the barrier gives no coercive field. The FFT grids are set by hand, so that compared runs share them, and VASP warns wherever one is under its accurate size.", "definitions": "In the eclipsed stacking the facing anions lie over each other, and the hollow ones are a third and two thirds of the cell's long diagonal from it. A stacking's letters are its planes' sites from the bottom, with capitals for the anions and a space between layers. Two layers are parallel if the sites run the same way from the first plane of each to its second. The binding energy is against the layers alone on the same lattice, per area of one interface, and a spacing is between the facing planes of atoms. The potential's step is the electrostatic potential in the vacuum above less that below, and so is positive where the dipole points up. An electron's vacuum level is that much higher below than above. The polarisation is the dipole per area, which is ε₀ times the step. The moved electrons are those that cross the middle of a gap as the layers are put together.", "known_errors": ["Against measurements, r²SCAN+rVV10's mean absolute error, as a share of their mean, is 16% for the steps of BN's and four dichalcogenides' parallel stacks of 2 to 6 layers (chiefly Wang et al., arXiv:2108.07659, and Cao et al., arXiv:2407.20303; 14 values, mostly too low; 18% in changes between like cases, with 13 of 16 the right way; mark met); 2.8% for a BN bilayer's steps up to 1.7 GPa (arXiv:2609.30491; 5 values, mostly too high; 13% in changes between like cases, with 10 of 10 the right way; mark met); 6% for the splittings at K between the layers of WSe₂ (2 values; 36% in changes between like cases, with 1 of 1 the right way; mark met); 7% for bilayers' shear modes (10 values, mostly too low; 29% in changes between like cases, with 4 of 4 the right way; mark met); 6% for their breathing modes (7 values, mostly too low; 48% in changes between like cases, with 5 of 5 the right way; mark met); 51% for a shear wall's width in WS₂ (Weston et al., arXiv:1911.12664, who don't define it; 1 value, too high; mark missed); 0.3% for hexagonal layers' lattice constants, against their bulk crystals' (11 values, mostly too high; 2.2% in changes between like cases, with 53 of 53 the right way; mark met); 1.6% for the distances between layers' middles, against their bulk crystals' (13 values, mostly too high; 3.4% in changes between like cases, with 67 of 67 the right way; mark met). The marks are our own, and were set beforehand.", "Barriers and binding energies weren't checked against measurements. In an early sample of these bilayers, the bridge's energy differs from the RPA's by 6% (40 cases, and 30% at worst) in r²SCAN+rVV10, and by 77% (40 cases, mostly above, and 124% at worst) in HSE06-D3(BJ). Neither the RPA nor HSE06-D3(BJ) has its own spacings, on which that energy depends steeply.", "The LDA has no long-range dispersion. Its binding energies in an early sample of bilayers differ from r²SCAN+rVV10's by 34% (144 cases, mostly below, and 50% at worst).", "In an early sample, Quantum ESPRESSO differs from VASP by 7% (47 cases, mostly below, and at worst −9.9 against +1.9 mV) in the step, and 11% (56 cases, mostly below, and 18% at worst) in the bridge's energy. Each such percentage is the sum of the differences' sizes over the sum of the values'. A later case can differ by more than the sample's worst.", "A Janus layer's own step differs between the codes through Quantum ESPRESSO's potentials, which were made for PBE. In one MoSSe layer its step is 11% under VASP's with PseudoDojo's and 5% over with SG15's, while harder potentials move VASP's by under 2%.", "Band edges and gaps weren't checked against measurements. These methods' gaps, HSE06's included, are usually under a free layer's quasiparticle gap."], "layers_from_the_bottom": [{"layer": "PtS₂", "structure": "octahedral (T)", "r²SCAN+rVV10": {"own_lattice_constant_A": 3.527, "strain_percent": 0.0, "size_of_its_own_step_V": 0.0}}], "symmetry": "The two hollow stackings are each other's mirror images, with the same energy and opposite dipoles. So only the first is listed, and the bridge and the eclipsed stacking have no vertical dipole.", "lattice_constant_A": {"r²SCAN+rVV10": 3.527, "rev-vdW-DF2": 3.547, "optB86b-vdW": 3.544, "LDA": 3.519}, "stackings": {"first hollow": {"sites": "AbC AcB", "spacing_A": {"r²SCAN+rVV10": 2.362, "rev-vdW-DF2": 2.278, "optB86b-vdW": 2.281, "LDA": 2.2}, "potential's_step_mV": {"r²SCAN+rVV10": 192.6, "rev-vdW-DF2": 180.4, "optB86b-vdW": 180.6, "LDA": 199.7, "HSE06-D3(BJ)": 202.3}, "upward_force_left_on_the_upper_layer_eV_per_A_per_cell": {"HSE06-D3(BJ)": -0.22}, "electrons_moved_up_1e12_per_cm2": {"r²SCAN+rVV10": [-9.34]}, "rise_of_the_mean_potential_at_the_atoms_between_the_layers_mV": {"r²SCAN+rVV10": 176.8, "rev-vdW-DF2": 163.7, "rev-vdW-DF2 with spin–orbit coupling": 167.8, "optB86b-vdW": 164.0, "LDA": 183.7, "HSE06": 188.2}, "shear_mode_of_rigid_layers_per_cm": {"r²SCAN+rVV10": 34.4, "rev-vdW-DF2": 35.1, "optB86b-vdW": 35.0, "LDA": 35.9}, "breathing_mode_of_rigid_layers_per_cm": {"r²SCAN+rVV10": 61.0, "rev-vdW-DF2": 63.0, "optB86b-vdW": 62.7, "LDA": 66.5}, "gap_eV": {"r²SCAN+rVV10": 1.016, "rev-vdW-DF2": 0.784, "rev-vdW-DF2 with spin–orbit coupling": 0.792, "optB86b-vdW": 0.802, "LDA": 0.724, "HSE06": 1.514}, "valence_and_conduction_edges_against_the_vacuum_above_eV": {"r²SCAN+rVV10": [-5.698, -4.682], "rev-vdW-DF2": [-5.641, -4.857], "rev-vdW-DF2 with spin–orbit coupling": [-5.632, -4.841], "optB86b-vdW": [-5.598, -4.797], "LDA": [-5.528, -4.804], "HSE06": [-5.931, -4.416]}, "their_places": {"r²SCAN+rVV10": ["0.20 of the way from Γ to K, with 56% and 44% on the layers from the bottom", "0.50 of the way from Γ to M, with 40% and 60% on the layers from the bottom"], "rev-vdW-DF2 with spin–orbit coupling": ["0.20 of the way from Γ to K, with 57% and 43% on the layers from the bottom", "0.50 of the way from Γ to M, with 36% and 64% on the layers from the bottom"], "HSE06": ["0.20 of the way from Γ to K, with 55% and 45% on the layers from the bottom", "0.50 of the way from Γ to M, with 39% and 61% on the layers from the bottom"]}}, "bridge": {"sites": "midway between the hollows", "energy_over_the_first_hollow_meV_per_cell": {"r²SCAN+rVV10": 78.83, "LDA": 84.86, "HSE06-D3(BJ)": 93.4}, "spacing_A": {"r²SCAN+rVV10": 2.447, "LDA": 2.282}, "upward_force_left_on_the_upper_layer_eV_per_A_per_cell": {"HSE06-D3(BJ)": -0.194}}, "eclipsed": {"sites": "AbC CbA", "energy_over_the_first_hollow_meV_per_cell": {"r²SCAN+rVV10": 505.33, "rev-vdW-DF2": 537.49, "optB86b-vdW": 533.91, "LDA": 569.87, "HSE06-D3(BJ)": 597.57}, "spacing_A": {"r²SCAN+rVV10": 3.107, "rev-vdW-DF2": 3.049, "optB86b-vdW": 3.051, "LDA": 3.015}, "upward_force_left_on_the_upper_layer_eV_per_A_per_cell": {"HSE06-D3(BJ)": -0.147}}}, "sliding_between_the_hollows": {"change_in_the_step_from_the_first_to_the_second_mV": {"r²SCAN+rVV10": -385.1, "rev-vdW-DF2": -360.8, "optB86b-vdW": -361.2, "LDA": -399.3, "HSE06-D3(BJ)": -404.6}, "half_the_change_in_polarisation_pC_per_m": {"r²SCAN+rVV10": 1.705, "rev-vdW-DF2": 1.597, "optB86b-vdW": 1.599, "LDA": 1.768, "HSE06-D3(BJ)": 1.791}, "methods_agree_on_that_change's_sign": "yes", "barrier_from_the_lower_hollow_meV_per_cell": {"r²SCAN+rVV10": 78.83, "LDA": 84.86}, "barrier_from_the_lower_hollow_meV_per_A2": {"r²SCAN+rVV10": 7.316, "LDA": 7.915}, "largest_shear_stress_out_of_the_lower_hollow_MPa": {"r²SCAN+rVV10": 1779.0, "rev-vdW-DF2": 1832.0, "optB86b-vdW": 1822.0, "LDA": 1920.0}}, "lone_wall_between_opposite_domains": {"model": "These are worked out from each method's sliding curve and the layer's stiffness, by the continuum Frenkel–Kontorova model of two flat sheets that share the strain, and not from a cell with a wall in it. A shear wall runs along the slip, and a tensile one across it. The width is the slip over its steepest gradient.", "layer's_C11_and_C12_N_per_m": {"r²SCAN+rVV10": [96.4, 26.7], "rev-vdW-DF2": [86.3, 23.8], "optB86b-vdW": [86.7, 24.2], "LDA": [89.9, 24.9]}, "shear_wall's_energy_eV_per_nm": {"r²SCAN+rVV10": 1.69, "rev-vdW-DF2": 1.638, "optB86b-vdW": 1.633, "LDA": 1.691}, "shear_wall's_width_nm": {"r²SCAN+rVV10": 1.76, "rev-vdW-DF2": 1.64, "optB86b-vdW": 1.65, "LDA": 1.63}, "tensile_wall's_energy_eV_per_nm": {"r²SCAN+rVV10": 2.811, "rev-vdW-DF2": 2.722, "optB86b-vdW": 2.719, "LDA": 2.813}, "tensile_wall's_width_nm": {"r²SCAN+rVV10": 2.92, "rev-vdW-DF2": 2.73, "optB86b-vdW": 2.74, "LDA": 2.7}}, "r²SCAN+rVV10_along_the_long_diagonal": {"shift_from_the_eclipsed_stacking_A": [0.0, 1.018, 2.036, 2.546, 3.055], "energy_meV_per_cell": [505.33, 293.63, 0.0, 43.25, 78.83], "spacing_A": [3.107, 2.739, 2.362, 2.406, 2.447], "potential's_step_mV": [0.0, 49.7, 192.6, 134.7, 0.0]}, "r²SCAN+rVV10_structure_in_the_first_hollow": {"cell_A": [[3.0547, -1.7636, 0.0], [3.0547, 1.7636, 0.0], [0.0, 0.0, 23.0]], "fractional_positions": {"S": "0.0000 0.0000 0.3433; 0.6667 0.6667 0.4485; 0.0000 0.0000 0.5512; 0.3333 0.3333 0.6569", "Pt": "0.3333 0.3333 0.3961; 0.6667 0.6667 0.6042"}}, "run_times": ["r²SCAN+rVV10 relaxation in VASP, 7 runs (3 to 6 atoms): 50 to 450 s each on 8 vCPUs (AMD EPYC, Intel Xeon).", "r²SCAN+rVV10 relaxation in VASP, 4 runs (6 atoms): 336 to 1,162 s each on 16 vCPUs (AMD EPYC).", "r²SCAN+rVV10 single point and bands in VASP (6 atoms): 215 s on 16 vCPUs (AMD EPYC).", "r²SCAN+rVV10 single points in VASP (6 atoms): 454 s on 8 vCPUs (AMD EPYC).", "rev-vdW-DF2 relaxation in VASP, 9 runs (3 to 6 atoms): 31 to 812 s each on 8 vCPUs (AMD EPYC, Intel Xeon).", "rev-vdW-DF2 single point and bands in VASP (6 atoms): 92 s on 8 vCPUs (Intel Xeon).", "rev-vdW-DF2 single point and bands with spin–orbit coupling in VASP (6 atoms): 252 s on 16 vCPUs (Intel Xeon).", "rev-vdW-DF2 single points in VASP (6 atoms): 219 s on 8 vCPUs (Intel Xeon).", "optB86b-vdW relaxation in VASP, 9 runs (3 to 6 atoms): 22 to 619 s each on 8 vCPUs (AMD EPYC, Intel Xeon).", "optB86b-vdW single point and bands in VASP (6 atoms): 69 s on 8 vCPUs (Intel Xeon).", "optB86b-vdW single points in VASP (6 atoms): 401 s on 8 vCPUs (AMD EPYC).", "LDA relaxation in VASP, 9 runs (3 to 6 atoms): 10 to 554 s each on 8 vCPUs (AMD EPYC, Intel Xeon).", "LDA single point and bands in VASP (6 atoms): 73 s on 8 vCPUs (Intel Xeon).", "LDA single points in VASP (6 atoms): 107 s on 8 vCPUs (Intel Xeon).", "HSE06-D3(BJ) single point in VASP, 3 runs (6 atoms): 678 to 1,177 s each on 32 vCPUs (AMD EPYC).", "r²SCAN+rVV10 single points with spin in VASP (6 atoms): 395 s on 8 vCPUs (AMD EPYC).", "r²SCAN+rVV10 single points of the layers, together and alone, in VASP (6 atoms): 158 s on 8 vCPUs (AMD EPYC)."]}